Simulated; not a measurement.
{"formula": "BaRuO4F", "space_group": "P-1", "property": "surface energy and band edges", "of": {"face": "(0 0 1)", "termination": "O, with F at 0.09 Å beneath it as cut"}, "method": {"name": "r²SCAN on a slab, with HSE06 for the band edges that are marked so", "program": "dft", "known_error": "Magnets with a gap are untested, and on ten faces of other crystals ionisation energies were on average 0.8 eV too low in r²SCAN and 0.4 eV off in HSE06, and up to 1.7 and 1.1 too low."}, "notes": ["The slab was started in the crystal's magnetic order, and no other was tried at the face.", "The moments are sizes, for each element's outermost atoms, however deep those lie. Each is within a sphere whose radius is about 0.4 of its atom's shortest bond, so a change in that bond at the face changes the value by that alone.", "The cut breaks 5.9 Ba–F (2.57 Å) bonds per nm², for the two new faces together.", "The slab's atoms weren't shaken in DFT, so any distortion that orders the orbitals at the face may have been missed. In our tests with a U on six faces whose ions have a choice of orbitals, shaking lowered two surface energies, by 12 and 23%.", "The slab is bare and stoichiometric. A learned potential (PET-OMat) chose its cut and starting positions, from which r²SCAN relaxed it, with its middle held. A reconstruction may have been missed.", "The remaining notes are on the crystal's structure and ground state.", "r²SCAN can choose the wrong magnetic order, or give one to a crystal that really has none."], "caution": "The crystal's structure or ground state is in some doubt; see the notes after the results.", "structure": {"cell": {"a": 4.775, "b": 7.146, "c": 7.77, "alpha": 67.47, "beta": 72.45, "gamma": 89.09}, "sites": [["Ba", "2i", 0.139, 0.3549, 0.2461], ["Ru", "2i", 0.3763, 0.1466, 0.7379], ["O", "2i", 0.1098, 0.944, 0.8408], ["O", "2i", 0.2248, 0.3514, 0.6], ["O", "2i", 0.3171, 0.9177, 0.4096], ["O", "2i", 0.4975, 0.7783, 0.1119], ["F", "2i", 0.3026, 0.5779, 0.8749]], "relaxed_in": "r²SCAN", "starting_structure": "a calculated one from the Alexandria database", "slab": {"atoms": 56, "thickness_A": 27.2, "surface_cell": {"a": 4.78, "b": 7.15, "gamma": 90.9}}}, "values": {"surface_energy_J_per_m2": 0.31, "ionisation_energy_eV": 5.76, "electron_affinity_eV": 5.45, "ionisation_energy_hse06_eV": 6.85, "electron_affinity_hse06_eV": 5.19, "tensile_surface_stress_averaged_over_directions_N_per_m": 0.7, "outer_atoms_move_out_from_slab_middle_A": {"O": -0.15}, "moment_within_spheres_of_topmost_atoms_μB": {"Ru": 0.37}, "their_moment_within_spheres_in_the_crystal_μB": {"Ru": 0.36}}, "ground_state": {"method": "r²SCAN", "program": "dft", "energy_above_hull_meV_per_atom": 71, "magnetic_order": "antiferromagnetic", "kind_of_order_is_decided_in_this_method": false}, "notes_on_the_results": {"notes": ["Another cut of this face gives 0.26 J/m².", "The remaining notes are on the crystal's structure and ground state.", "The crystal's relaxation began in space group C2/m with 14 atoms in the primitive cell, and didn't keep that symmetry.", "The magnetic order is undecided, since the lowest states are too close to rank with confidence.", "The pattern of the opposed spins is in doubt, since the order that was lowest in rougher runs seems to lack a change of structure by which the ground state gained. The gap depends on the order: in r²SCAN and on the same k-points, another state, with a net moment of 1.0 μB per formula unit, has a gap that is 0.06 eV narrower.", "Without a U, the gap in r²SCAN of a compound with moments on an open d shell can be several times too narrow.", "The ground state leaves out spin–orbit coupling, which is strong on Ru, and can change or remove the moments, and with them the order and any gap."]}, "run_times": {"this_property": ["The learned potential PET-OMat, first guess at the structure, which DFT may not use (28 atoms): 16 s on 4 vCPUs (Intel Xeon).", "The learned potential PET-OMat, screening and relaxations of candidate slabs, 4 runs: from 82 s (at most 96 atoms, 1 face) to 13 min (at most 96 atoms, 12 faces) on 16 vCPUs, summing to 22 min.", "r²SCAN relaxation in a fixed cell, 11 runs (spin-polarised, cell with vacuum): from 52 s (28 atoms, 20 k-points, 8 steps) to 14 min (84 atoms, 24 k-points, 5 steps) on 16 vCPUs, summing to 49 min.", "r²SCAN single point, 16 runs (spin-polarised): from 21 s (28 atoms, 12 k-points, cell with vacuum) to 11 min (84 atoms, 48 k-points, cell with vacuum) on 16 vCPUs, summing to 58 min.", "r²SCAN single point with band energies, 5 runs (spin-polarised): from 11 s (14 atoms, 96 k-points, bands at 1 k-point) to 18 min (84 atoms, 48 k-points, bands at 22 k-points, cell with vacuum) on 16 vCPUs, summing to 49 min.", "r²SCAN single point with band energies (14 atoms, 45 k-points, bands at 1 k-point, spin-polarised): 24 s on 4 vCPUs (AMD EPYC).", "HSE06 single point with band energies (14 atoms, 45 k-points, bands at 4 k-points, spin-polarised): 44 s on 16 vCPUs (AMD EPYC).", "HSE06 single point, 4 runs (spin-polarised, cell with vacuum): from 3.5 min (28 atoms, 12 k-points) to 17 min (56 atoms, 10 k-points) on 16 vCPUs, summing to 31 min.", "Together these used 56 vCPU-hours.", "These runs were for 4 cuts of its faces together."]}}